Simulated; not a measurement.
{"formula": "PdPt2Zn3", "space_group": "P4/mmm", "property": "electron–phonon coupling and superconductivity", "method": {"name": "Harmonic phonons and their coupling to the electrons by linear response in PBEsol, with spin–orbit coupling, and then the isotropic Eliashberg equations, with an assumed μ* of 0.13, the conventional value (arXiv:cond-mat/9604124), which we take at the phonons' root mean square energy", "program": "dft", "known_error": "In our tests on 11 heavy superconductors it gave 0.4 to 3.4 times the measured transition temperatures, and typically 0.8 times."}, "notes": ["The mesh of phonons stands for a supercell 11 Å wide. The electrons' smearing of 0.4 eV, with which the phonons were calculated, can hide a weak charge-density wave. For the sums over the Fermi surface, the phonons and their coupling were interpolated onto a much denser mesh.", "With an eighth of the points on the mesh for the Fermi surface, λ comes out within 1%. The full mesh's density of states is within 3% of the converged one. The phonons' own mesh wasn't refined. At q = (0, 0, 0.5), q = (0.5, 0, 0.5) and q = (0.5, 0.5, 0.5) in the reciprocal axes of the cell that is given, where a distortion would double the primitive cell, the phonons are merely interpolated, so an instability there could be missed.", "A transition temperature of zero means that none was found down to 0.1 K.", "It's in PBEsol since we don't run r²SCAN's linear response with spin–orbit coupling."], "caution": "Some of these results are doubtful; see the notes after them.", "structure": {"cell": {"a": 2.868, "c": 10.259}, "sites": [["Pd", "1a", 0, 0, 0], ["Pt", "2g", 0, 0, 0.3313], ["Zn", "1d", 0.5, 0.5, 0.5], ["Zn", "2h", 0.5, 0.5, 0.1649]], "relaxed_in": "r²SCAN", "starting_structure": "a calculated one from the Alexandria database"}, "values": {"electron_phonon_coupling_lambda": 0.16, "lambda_by_the_element_that_moves": {"Pd": 0.03, "Pt": 0.07, "Zn": 0.06}, "three_lowest_branches_share_of_lambda_percent": 40, "most_strongly_coupled_share_of_the_zone_that_gives_half_of_lambda_percent": 39, "superconducting_temperature_K": 0.0, "superconducting_temperature_at_other_mu_star_K": {"0.10": 0, "0.16": 0}, "superconducting_temperature_anisotropic_K": 0.0, "sommerfeld_coefficient_with_phonon_enhancement_mJ_per_K2_per_mol_of_formula_units": 3.5, "states_of_both_spins_at_fermi_level_per_eV_per_atom": 0.22, "plasma_energy_eV": 6.9, "root_mean_square_fermi_speed_1e6_m_per_s": 1.07, "coupling_weighted_logarithmic_mean_phonon_energy_meV": 12, "coupling_weighted_root_mean_square_phonon_energy_meV": 15, "lambda_times_mean_square_phonon_energy_meV2": 36, "phonon_energy_below_which_half_of_lambda_lies_meV": 12, "highest_phonon_energy_meV": 28}, "ground_state": {"method": "r²SCAN", "program": "dft", "energy_above_hull_meV_per_atom": 5, "magnetic_order": "none"}, "notes_on_the_results": {"notes": ["The values aren't for the structure given, but for the one to which it relaxes again in PBEsol without spin–orbit coupling, where its volume is 1.5% smaller."]}, "run_times": {"this_property": ["PBEsol single point, 2 runs (6 atoms): 7 s (128 k-points) and 15 s (1,014 k-points) on 4 vCPUs (Intel Xeon).", "PBEsol relaxation, 2 runs (6 atoms, 5 steps): 14 s (486 k-points) and 18 s (1,014 k-points) on 4 vCPUs (Intel Xeon).", "PBEsol+SOC DFPT electron–phonon coupling with its ground state, Boltzmann resistivity and Eliashberg equations (6 atoms, 432 k-points, 16-point q-mesh, 8,192-point fine k- and q-mesh): 1.9 h on 60 vCPUs (Intel Xeon).", "Together these used 113 vCPU-hours."]}}